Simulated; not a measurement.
{"material": "amorphous SiO₂/largely crystalline HfO₂ with an oxide layer of 50% Pr and 50% W", "family": "dipole layers between amorphous silica and largely crystalline hafnia", "design": {"dopant": "Pr", "codopant": "W", "share": 50}, "added_cations_1e14_per_cm2": {"Pr": 3.63, "W": 3.63}, "method": "Learned potentials made this structure. NEP89 quenched the two films, and PET-MAD relaxed them, and then, with every mass set to 25 u, melted the middle of the stack at 5000 K, held it at 3200 K for 4.5 ps, cooled it to 1400 K in 9 ps and then to 100 K, and relaxed it. r²SCAN in our DFT code at 500 eV (PAW, Γ point, dipole correction) then relaxed it for up to 12 steps, towards 0.12 eV/Å. Atoms tagged 0 stayed where the potentials put them, and those tagged 2 moved as one body. The undoped stacks' and crystalline oxides' values were calculated beforehand in our DFT code, with the same PAW files. A threshold shift is the vacuum step of a blank, which is the same stack with a layer of HfO₂, less this stack's. The learned potential is poor for open 4f shells, so it melted La in place of Pr, and only the DFT relaxation tells the two apart. There Pr is trivalent, with its 4f electrons held in the core, so their levels are left out of the gap.", "check_against_measurements": "This method missed its check: for six elements, differences between mean shifts were 0.32 V off, where 0.25 was allowed and predicting no change gives 0.44. That supports a large change's direction, and not its size. The other quantities are unchecked. No measured shift was compared for Pr. No measured shift was compared for W.", "limits": "There is no silicon channel, gate metal or fixed charge, and the layer was put at the interface by hand. The potentials have no explicit long-range electrostatics. PET-MAD's energies favour large dipoles more than r²SCAN's do, so it probably exaggerates differences between layers. The slab's free faces can set its gap. The melt's height is fixed by an assumed volume for each oxide, which the added thickness mostly repeats.", "note": "This is one small glass. Its step scatters from glass to glass by 0.6 to 1.2 V, depending on the layer, so only the mean of many is a prediction. A state's shares are as our DFT code divides it among the atoms, and another division would give other shares.", "caution": "Some of these results are doubtful; see the notes after them.", "zero_of_the_shifts": "The blank only adds HfO₂ to HfO₂, which should shift nothing, yet its vacuum step lies 0.26 ± 0.05 V from that of the stack with no layer, for an unknown cause. So the zero of these shifts is unsure by about that much, and those from the blank were mostly more negative than the measured ones.", "threshold_shift_of_all_cells_V": {"mean": -0.408, "standard_error": 0.081, "cells": 127, "mean_from_the_stack_with_no_layer": -0.145}, "r2SCAN": {"vacuum_step_hafnia_less_silica_eV": -2.552, "slab_gap_eV": 2.75, "highest_filled_state_shares": {"O": 0.95, "Si": 0.04, "Hf": 0.0, "W": 0.0, "Pr": 0.01}, "lowest_empty_state_shares": {"O": 0.39, "Si": 0.0, "Hf": 0.08, "W": 0.5, "Pr": 0.03}, "threshold_shift_V": 0.166, "largest_force_left_eV_per_angstrom": 0.071, "dopants": {"Pr": {"effective_coordination_number": 4.64, "oxygen_bond_angstrom": 2.348, "share_of_its_oxygens_on_Si": 0.33, "share_of_its_oxygens_on_Hf": 0.52}, "W": {"effective_coordination_number": 4.35, "oxygen_bond_angstrom": 1.814, "share_of_its_oxygens_on_Si": 0.06, "share_of_its_oxygens_on_Hf": 0.67}}, "Si_O_Si_bridges": 43, "oxygens_on_one_Si": 10, "O_O_bonds": 0}, "structure_from_the_learned_potentials": {"cell_angstrom": [10.5, 10.5, 30.0], "elements": "O Si Si Si O O O Si O O O Si Si O Si O Si Si Si O Si O O Si O O O Si Si O O O O O Si O O Si O O Si O O O O Si O O Si O O O O Si O Si O O O Si Si O O Si O O O O O O O O Hf O O Hf O O O O Hf O O Hf Hf O Hf O O O Hf O Hf O O O O O Hf O Hf O O O Hf O O Hf O O Hf Hf O O Hf O O O O Hf Hf O O O O Hf O Hf O O Hf O O O Hf O O O Hf O Hf O O Hf O W Pr W Pr O O W O O O O O O O W Pr O O O O O O O Pr O", "tags": "11100011111001000110111001011001110001011000001100101011000001110010000121212211121221122211111221212111221211112122221122111122221211222222112111111111111111111111111111", "positions_angstrom": [[5.383, 1.95, 12.352], [10.379, 6.92, 12.175], [6.414, 7.329, 9.125], [1.159, 3.825, 5.943], [6.919, 7.622, 5.959], [6.469, 1.469, 6.18], [10.451, 4.172, 9.885], [0.565, 4.112, 11.4], [2.992, 8.345, 10.646], [4.353, 10.438, 15.675], [1.498, 10.387, 10.62], [8.874, 3.632, 6.268], [10.361, 4.846, 8.444], [7.173, 0.185, 11.083], [3.841, 4.795, 5.747], [1.033, 4.197, 7.53], [7.846, 0.888, 6.858], [8.099, 1.014, 10.0], [4.177, 9.287, 10.04], [4.77, 3.497, 5.348], [7.357, 6.004, 11.747], [9.681, 0.693, 10.104], [2.173, 9.249, 13.038], [8.081, 8.376, 6.842], [1.217, 0.791, 8.18], [10.494, 7.354, 13.752], [1.856, 8.238, 7.361], [5.733, 6.765, 14.279], [0.455, 0.003, 9.38], [8.982, 2.022, 6.562], [10.392, 9.069, 8.812], [8.821, 6.639, 11.922], [5.467, 8.356, 9.885], [6.317, 6.731, 12.771], [2.26, 1.358, 7.077], [3.602, 4.779, 7.346], [3.718, 9.927, 8.57], [5.525, 9.593, 14.94], [2.317, 4.683, 5.154], [7.956, 2.557, 10.487], [5.859, 0.461, 12.058], [7.567, 8.204, 8.402], [1.594, 2.268, 5.928], [10.159, 4.002, 5.317], [4.715, 6.122, 5.425], [6.066, 3.047, 6.231], [7.294, 4.434, 12.128], [4.601, 10.319, 11.217], [0.318, 7.854, 7.836], [0.245, 6.421, 8.61], [8.526, 0.847, 18.613], [8.157, 9.908, 6.301], [1.907, 3.323, 11.653], [4.162, 3.597, 8.288], [0.816, 5.662, 11.893], [8.263, 3.101, 12.0], [7.372, 3.883, 5.707], [3.384, 2.216, 7.889], [7.768, 0.681, 8.443], [3.17, 9.232, 7.194], [5.41, 7.195, 6.435], [4.153, 3.928, 9.845], [6.919, 6.249, 10.217], [1.795, 9.057, 11.499], [5.585, 6.609, 7.95], [2.811, 0.039, 6.301], [6.217, 10.199, 13.57], [9.612, 7.793, 6.715], [8.996, 4.578, 7.591], [4.389, 8.449, 6.503], [5.712, 3.369, 7.803], [4.865, 5.434, 14.635], [4.175, 0.032, 24.417], [3.687, 0.355, 19.334], [5.648, 0.033, 23.032], [2.241, 0.04, 20.701], [2.883, 8.79, 24.789], [8.168, 7.031, 22.838], [1.053, 0.196, 19.046], [6.073, 6.568, 17.991], [7.046, 2.255, 17.315], [8.171, 3.532, 22.839], [5.749, 1.042, 18.248], [4.175, 3.533, 24.42], [6.759, 5.285, 23.323], [6.684, 8.775, 21.253], [4.071, 2.274, 18.546], [5.642, 7.034, 23.03], [0.076, 1.782, 24.84], [0.076, 8.784, 24.842], [7.656, 3.674, 20.621], [1.712, 5.137, 21.188], [0.743, 3.64, 20.332], [7.26, 1.745, 21.129], [6.534, 5.282, 21.176], [2.922, 0.034, 22.831], [5.323, 8.781, 24.845], [6.861, 9.144, 18.785], [9.427, 3.532, 24.42], [0.342, 3.99, 18.429], [1.509, 5.287, 23.318], [8.077, 3.449, 18.661], [1.344, 1.793, 21.189], [3.697, 5.598, 17.379], [1.512, 1.784, 23.316], [0.391, 7.036, 23.027], [8.093, 6.959, 19.508], [6.762, 1.783, 23.325], [1.508, 8.814, 21.178], [9.136, 6.321, 17.164], [6.242, 7.113, 20.14], [5.043, 9.668, 17.99], [5.647, 3.534, 23.033], [7.426, 4.086, 16.344], [1.512, 8.785, 23.315], [0.396, 0.034, 23.026], [0.074, 5.284, 24.842], [5.321, 5.284, 24.846], [10.167, 2.694, 16.074], [3.906, 4.309, 20.983], [9.425, 7.033, 24.419], [8.173, 0.027, 22.839], [7.632, 1.14, 15.898], [2.522, 1.907, 17.134], [9.467, 9.653, 20.365], [7.694, 10.342, 20.508], [2.92, 3.535, 22.835], [9.43, 0.03, 24.419], [8.134, 5.285, 24.793], [8.136, 1.785, 24.794], [7.678, 7.779, 17.342], [2.88, 5.289, 24.789], [2.196, 3.688, 14.956], [9.469, 4.486, 20.737], [6.761, 8.783, 23.323], [2.916, 7.042, 22.833], [0.395, 3.535, 23.027], [2.884, 1.786, 24.788], [4.172, 7.035, 24.418], [5.324, 1.783, 24.845], [5.641, 5.137, 16.516], [4.537, 8.291, 19.476], [8.134, 8.782, 24.796], [9.387, 4.322, 17.123], [9.799, 3.566, 12.244], [9.982, 10.277, 18.314], [4.074, 3.709, 12.023], [3.416, 6.963, 18.509], [2.315, 9.378, 15.21], [3.523, 8.382, 17.273], [5.166, 3.228, 17.119], [1.445, 2.367, 15.744], [1.745, 6.975, 18.969], [4.862, 8.155, 14.433], [1.134, 7.488, 16.214], [6.369, 9.187, 16.311], [6.799, 6.674, 15.524], [8.885, 8.332, 15.613], [9.617, 8.546, 18.119], [10.127, 6.95, 15.521], [10.164, 7.229, 20.475], [10.46, 0.064, 16.617], [1.337, 1.049, 14.551], [5.236, 3.2, 20.022], [10.126, 5.158, 15.302], [4.249, 6.008, 20.026], [2.778, 3.384, 19.648], [8.08, 1.979, 13.119], [9.025, 0.543, 14.432], [0.412, 8.199, 11.389]]}, "structure_after_r2SCAN": {"cell_angstrom": [10.5, 10.5, 30.0], "elements": "O Si Si Si O O O Si O O O Si Si O Si O Si Si Si O Si O O Si O O O Si Si O O O O O Si O O Si O O Si O O O O Si O O Si O O O O Si O Si O O O Si Si O O Si O O O O O O O O Hf O O Hf O O O O Hf O O Hf Hf O Hf O O O Hf O Hf O O O O O Hf O Hf O O O Hf O O Hf O O Hf Hf O O Hf O O O O Hf Hf O O O O Hf O Hf O O Hf O O O Hf O O O Hf O Hf O O Hf O W Pr W Pr O O W O O O O O O O W Pr O O O O O O O Pr O", "tags": "11100011111001000110111001011001110001011000001100101011000001110010000121212211121221122211111221212111221211112122221122111122221211222222112111111111111111111111111111", "positions_angstrom": [[5.268, 1.993, 12.298], [10.421, 6.794, 12.012], [6.421, 7.322, 9.101], [1.159, 3.825, 5.943], [6.919, 7.622, 5.959], [6.469, 1.469, 6.18], [10.386, 4.176, 9.885], [0.508, 4.0, 11.377], [3.051, 8.263, 10.566], [4.048, 10.377, 15.376], [1.489, 10.309, 10.595], [8.874, 3.632, 6.268], [10.361, 4.846, 8.444], [7.127, 0.234, 11.039], [3.841, 4.795, 5.747], [1.033, 4.197, 7.53], [7.846, 0.888, 6.858], [8.1, 1.04, 9.974], [4.203, 9.255, 9.992], [4.77, 3.497, 5.348], [7.385, 5.95, 11.595], [9.676, 0.688, 10.116], [2.112, 9.078, 12.923], [8.081, 8.376, 6.842], [1.217, 0.791, 8.18], [10.32, 7.428, 13.53], [1.856, 8.238, 7.361], [5.559, 6.753, 13.917], [0.448, 0.001, 9.367], [8.982, 2.022, 6.562], [10.392, 9.069, 8.812], [8.899, 6.464, 11.662], [5.526, 8.362, 9.91], [6.422, 6.831, 12.569], [2.26, 1.358, 7.077], [3.602, 4.779, 7.346], [3.718, 9.927, 8.57], [5.224, 9.53, 14.642], [2.317, 4.683, 5.154], [7.952, 2.588, 10.427], [5.764, 0.535, 11.937], [7.567, 8.204, 8.402], [1.594, 2.268, 5.928], [10.159, 4.002, 5.317], [4.715, 6.122, 5.425], [6.066, 3.047, 6.231], [7.234, 4.43, 12.1], [4.531, 10.352, 11.131], [0.318, 7.854, 7.836], [0.245, 6.421, 8.61], [8.091, 0.816, 18.242], [8.157, 9.908, 6.301], [1.775, 3.082, 11.527], [4.162, 3.597, 8.288], [0.882, 5.514, 11.947], [8.197, 3.104, 11.958], [7.372, 3.883, 5.707], [3.384, 2.216, 7.889], [7.768, 0.681, 8.443], [3.17, 9.232, 7.194], [5.41, 7.195, 6.435], [4.125, 3.968, 9.835], [6.927, 6.158, 10.084], [1.81, 8.929, 11.371], [5.585, 6.609, 7.95], [2.811, 0.039, 6.301], [6.085, 10.193, 13.409], [9.612, 7.793, 6.715], [8.996, 4.578, 7.591], [4.389, 8.449, 6.503], [5.712, 3.369, 7.803], [4.661, 5.395, 14.12], [3.659, 0.057, 23.976], [3.217, 0.35, 18.918], [5.131, 0.058, 22.591], [1.77, 0.044, 20.27], [2.366, 8.814, 24.348], [7.651, 7.056, 22.397], [0.6, 0.194, 18.621], [5.616, 6.484, 17.637], [6.624, 2.224, 16.952], [7.654, 3.557, 22.398], [5.326, 1.033, 17.938], [3.659, 3.557, 23.979], [6.243, 5.31, 22.883], [6.184, 8.811, 20.839], [3.63, 2.256, 18.137], [5.126, 7.058, 22.589], [-0.44, 1.807, 24.399], [-0.441, 8.808, 24.402], [7.212, 3.7, 20.192], [1.2, 5.186, 20.754], [0.283, 3.651, 19.924], [6.798, 1.775, 20.697], [6.032, 5.277, 20.761], [2.406, 0.058, 22.39], [4.807, 8.806, 24.404], [6.45, 9.104, 18.419], [8.911, 3.557, 23.979], [-0.086, 4.008, 18.041], [0.992, 5.312, 22.877], [7.704, 3.396, 18.273], [0.84, 1.788, 20.763], [3.255, 5.572, 16.903], [0.996, 1.809, 22.876], [-0.125, 7.06, 22.586], [7.629, 6.915, 19.117], [6.246, 1.807, 22.884], [1.023, 8.828, 20.749], [8.784, 6.267, 16.834], [5.786, 7.119, 19.753], [4.662, 9.658, 17.608], [5.131, 3.558, 22.592], [7.02, 4.046, 15.978], [0.995, 8.81, 22.874], [-0.12, 0.059, 22.585], [-0.443, 5.309, 24.402], [4.804, 5.309, 24.405], [9.875, 2.709, 15.672], [3.489, 4.304, 20.566], [8.909, 7.058, 23.979], [7.657, 0.051, 22.398], [7.266, 1.05, 15.651], [2.125, 1.864, 16.665], [9.002, 9.629, 19.957], [7.242, 10.353, 20.092], [2.404, 3.56, 22.395], [8.914, 0.055, 23.978], [7.617, 5.31, 24.352], [7.62, 1.81, 24.354], [7.268, 7.673, 17.021], [2.364, 5.314, 24.348], [1.968, 3.617, 14.429], [9.019, 4.536, 20.332], [6.244, 8.808, 22.882], [2.399, 7.067, 22.393], [-0.122, 3.56, 22.586], [2.367, 1.81, 24.347], [3.656, 7.06, 23.977], [4.807, 1.807, 24.405], [5.224, 5.083, 16.108], [4.101, 8.262, 19.057], [7.617, 8.807, 24.355], [8.993, 4.277, 16.685], [9.729, 3.539, 12.248], [9.529, 10.232, 17.928], [3.862, 3.705, 11.999], [3.002, 6.925, 18.064], [1.912, 9.442, 15.031], [3.159, 8.355, 16.857], [4.728, 3.187, 16.704], [1.108, 2.366, 15.243], [1.336, 6.954, 18.556], [4.657, 8.107, 14.044], [0.774, 7.545, 16.005], [6.026, 9.104, 16.013], [6.467, 6.605, 15.269], [8.496, 8.268, 15.246], [9.214, 8.485, 17.772], [9.811, 6.961, 15.249], [9.78, 7.181, 20.015], [10.006, -0.017, 16.215], [0.947, 0.972, 14.145], [4.806, 3.225, 19.582], [9.851, 5.18, 14.953], [3.778, 5.983, 19.59], [2.341, 3.358, 19.274], [7.934, 1.972, 13.031], [8.601, 0.245, 14.153], [0.5, 7.993, 11.155]]}, "notes_on_the_results": {"known_limit": "Where our DFT code holds a lanthanide's 4f shell in the core, it uses pslibrary's PAW files with an added f projector. That projector was set by agreement with VASP, so a repeat in VASP isn't wholly independent. "}, "run_times": ["melt and quench of 2 cells with the learned potential PET-MAD, 64 runs (170 atoms): 2,576 to 5,684 s each on 4 vCPUs (AMD EPYC, Intel Xeon).", "r²SCAN relaxation in our DFT code, 128 runs (170 atoms): 158 to 1,750 s each on 16 vCPUs (AMD EPYC, Intel Xeon).", "HSE06 single point in our DFT code, 4 runs (170 atoms): 580 to 999 s each on 16 vCPUs (AMD EPYC, Intel Xeon)."]}